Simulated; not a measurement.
{"formula": "Sr3MgPtO6", "space_group": "R-3c", "property": "band gap", "method": {"name": "HSE06, without phonons or spin–orbit coupling, but for the values that name the coupling", "program": "dft", "known_error": "We have no test on such crystals, and in our tests on nine compounds of Pd, Pt or Ir without moments, none an oxide, fluoride or chloride, HSE06 missed the measured gap by 0.3 eV on average, either way."}, "notes": ["If this gap lies between the filled and the empty d levels of Pt, excitations within that shell can absorb light far below it.", "HSE06's band edges were sought on its k-mesh, at points where the ground state's bands lie at or near their edges, and where its own levels pointed to a narrower gap. So a place that symmetry doesn't fix is usually taken from those bands, and is only rough.", "The change that spin–orbit coupling makes to the gap is from HSE06 made self-consistent with it.", "Coordinates of k are in the reciprocal axes of the conventional cell."], "values": {"band_gap_eV": 4.49, "gap_type": "indirect, but nearly direct", "valence_top_at": "Γ", "conduction_bottom_at": "near k = (0.46, 0, 0.25)", "least_direct_gap_eV": 4.51, "least_direct_gap_at": "Γ", "band_gap_with_spin_orbit_eV": 4.43, "least_direct_gap_with_spin_orbit_eV": 4.44}, "structure": {"cell": {"a": 9.636, "c": 11.113}, "sites": [["Sr", "18e", 0.3654, 0, 0.25], ["Mg", "6a", 0, 0, 0.25], ["Pt", "6b", 0, 0, 0], ["O", "36f", 0.0212, 0.1724, 0.3841]], "relaxed_in": "r²SCAN", "starting_structure": "a measured one from the Crystallography Open Database"}, "ground_state": {"method": "r²SCAN", "program": "dft", "energy_above_hull_meV_per_atom": 0, "band_gap_eV": 3.16, "band_gap_with_spin_orbit_eV": 3.09, "magnetic_order": "none"}, "run_times": {"this_property": ["HSE06 single point with band energies, 2 runs (22 atoms, 3×3×3 k-mesh): 45 s (bands at 2 k-points) and 71 s (bands at 3 k-points) on 16 vCPUs (Intel Xeon).", "HSE06+SOC single point with band energies (22 atoms, 3×3×3 k-mesh, bands at 2 k-points): 2.7 min on 32 vCPUs (Intel Xeon).", "Together these used 2.0 vCPU-hours."]}}